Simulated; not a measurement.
{"formula": "CaLa2F8", "space_group": "C2/m", "property": "Bader charges", "method": {"name": "r²SCAN, with Bader's analysis of the density", "program": "our DFT code", "known_error": "In our tests on over 100 crystals, our DFT code's and VASP's mean charges of an element differed by 0.01 e in the median, and by about 0.3 e at most, in perchlorates, where our DFT code's match a calculation with all the electrons."}, "notes": ["A Bader charge is not an oxidation state: in a salt it's usually smaller, and in an alloy it also counts how the atoms share the space.", "Our own script averages the atoms' charges, and gives any maximum of the density on a bond between two like atoms of a non-metal or metalloid to those atoms.", "The remaining notes are on the crystal's structure and ground state.", "The gap of a halide in r²SCAN is typically 25 to 35% too narrow, by our tests."], "structure": {"cell": {"a": 14.123, "b": 4.007, "c": 5.624, "beta": 111.75}, "sites": [["Ca", "2a", 0, 0, 0], ["La", "4i", 0.3327, 0, 0.3287], ["F", "4i", 0.0959, 0, 0.4321], ["F", "4i", 0.1662, 0, 0.9574], ["F", "4i", 0.2879, 0, 0.6953], ["F", "4i", 0.4791, 0, 0.2151]], "relaxed_in": "r²SCAN", "starting_structure": "a calculated one from the Alexandria database"}, "values": {"mean_charges_e": {"Ca": 1.72, "La": 2.39, "F": -0.81}, "mean_basin_volumes_Å3": {"Ca": 11.7, "La": 16.9, "F": 12.8}}, "ground_state": {"method": "r²SCAN", "program": "our DFT code", "energy_above_hull_meV_per_atom": 32, "magnetic_order": "none"}, "run_times": {"this_property": ["Our DFT code, r²SCAN single point with Bader charges (11 atoms, 243 k-points): 19 s on 4 vCPUs (AMD EPYC)."]}}